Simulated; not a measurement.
{"formula": "Ti9C2O4", "space_group": "P-3c1", "property": "electric field gradients and quadrupole couplings", "method": {"name": "r²SCAN", "program": "dft", "known_error": "In our tests on 74 crystals, 83 quadrupole couplings of various elements lay typically 10% from the measured ones, and within 25% four times in five, though small ones can be far off."}, "notes": ["The gradients are for atoms at rest. Vzz is the tensor's principal value of largest size. A coupling is the size of eQVzz/h, for the isotope's tabulated quadrupole moment Q (Stone, IAEA, INDC(NDS)-0833, 2021). A site's number counts its element's sites in the structure's order."], "caution": "Some of these results are doubtful; see the notes after them.", "structure": {"cell": {"a": 5.211, "c": 14.481}, "sites": [["Ti", "6f", 0.3242, 0, 0.25], ["Ti", "12g", 0.0047, 0.338, 0.5841], ["C", "4c", 0, 0, 0.1601], ["O", "4d", "1/3", "2/3", 0.1708], ["O", "4d", "1/3", "2/3", 0.4944]], "relaxed_in": "r²SCAN", "starting_structure": "a calculated one from the Alexandria database"}, "values": {"sites": {"Ti1": {"Vzz_1e21_V_per_m2": 2.34, "asymmetry": 0.94, "Vzz_axis": "at right angles to c", "isotope": "49Ti", "quadrupole_coupling_size_MHz": 14.0, "highest_NQR_line_MHz": 2.71}, "Ti2": {"Vzz_1e21_V_per_m2": -4.37, "asymmetry": 0.26, "Vzz_axis": "towards a neighbouring C", "isotope": "49Ti", "quadrupole_coupling_size_MHz": 26.1, "highest_NQR_line_MHz": 5.55}, "C": {"Vzz_1e21_V_per_m2": 0.13, "asymmetry": 0.0}, "O1": {"Vzz_1e21_V_per_m2": -0.83, "asymmetry": 0.0, "isotope": "17O", "quadrupole_coupling_size_MHz": 0.513, "highest_NQR_line_MHz": 0.154}, "O2": {"Vzz_1e21_V_per_m2": -1.53, "asymmetry": 0.0, "isotope": "17O", "quadrupole_coupling_size_MHz": 0.946, "highest_NQR_line_MHz": 0.284}}}, "ground_state": {"method": "r²SCAN", "program": "dft", "energy_above_hull_meV_per_atom": 66, "magnetic_order": "none"}, "notes_on_the_results": {"notes": ["At C, O1 and O2, a coarser mesh of k-points may change the gradient by up to a quarter, or by 0.04 × 10²¹ V/m² where it is small.", "Where the asymmetry is near 1, Vzz's sign and axis say little."]}, "run_times": {"this_property": ["r²SCAN single point with electric field gradients, 2 runs (30 atoms): 10 s (192 k-points) and 17 s (400 k-points) on 16 vCPUs (AMD EPYC)."]}}